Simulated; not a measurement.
{"formula": "LaIr2As2", "space_group": "P4/nmm", "property": "electric field gradients and quadrupole couplings", "method": {"name": "r²SCAN", "program": "dft", "known_error": "These runs use's own PAW data, which differ from the ground state's."}, "notes": ["The gradients are for atoms at rest. Vzz is the tensor's principal value of largest size. A coupling is the size of eQVzz/h, for the isotope's tabulated quadrupole moment Q (Stone, IAEA, INDC(NDS)-0833, 2021). A site's number counts its element's sites in the structure's order.", "Spin–orbit coupling is left out, which can move the gradients at and beside Ir. In our tests it moved some heavy elements' by next to nothing, and Bi's in Bi₂Se₃ by over half."], "caution": "Some of these results are doubtful; see the notes after them.", "values": {"sites": {"La": {"Vzz_1e21_V_per_m2": 0.31, "asymmetry": 0.0, "isotope": "139La", "quadrupole_coupling_size_MHz": 1.53, "highest_NQR_line_MHz": 0.328}, "Ir1": {"Vzz_1e21_V_per_m2": -21.4, "asymmetry": 0.0, "Vzz_axis": "along c", "isotope": "191Ir", "quadrupole_coupling_size_MHz": 421, "highest_NQR_line_MHz": 211}, "Ir2": {"Vzz_1e21_V_per_m2": -4.02, "asymmetry": 0.0, "Vzz_axis": "along c (towards a neighbouring As)", "isotope": "191Ir", "quadrupole_coupling_size_MHz": 79.3, "highest_NQR_line_MHz": 39.6}, "As1": {"Vzz_1e21_V_per_m2": -5.61, "asymmetry": 0.0, "isotope": "75As", "quadrupole_coupling_size_MHz": 42.2, "highest_NQR_line_MHz": 21.1}, "As2": {"Vzz_1e21_V_per_m2": -2.03, "asymmetry": 0.0, "isotope": "75As", "quadrupole_coupling_size_MHz": 15.2, "highest_NQR_line_MHz": 7.62}}}, "structure": {"origin_choice": 2, "cell": {"a": 4.318, "c": 10.019}, "sites": [["La", "2c", 0.25, 0.25, 0.2544], ["Ir", "2a", 0.75, 0.25, 0], ["Ir", "2c", 0.25, 0.25, 0.616], ["As", "2b", 0.75, 0.25, 0.5], ["As", "2c", 0.25, 0.25, 0.8615]], "relaxed_in": "r²SCAN", "starting_structure": "a calculated one from the Materials Project"}, "ground_state": {"method": "r²SCAN", "program": "dft", "energy_above_hull_meV_per_atom": 9, "magnetic_order": "none"}, "notes_on_the_results": {"notes": ["By Löwdin's projections in the DFT code, Ir1's d orbitals hold 8.07 electrons, and dxy + dx²−y² − (dxz + dyz)/2 − dz² is −0.19, with z along the axis of Vzz; Ir2's d orbitals hold 8.09 electrons, and dxy + dx²−y² − (dxz + dyz)/2 − dz² is −0.13, with z along the axis of Vzz. These counts move charge from anions to cations, so they compare only between sites with like neighbours, and to about 0.03 electron. A positive imbalance makes Vzz more positive, but uneven p orbitals, which aren't counted, often outweigh it.", "The gradient at Ir1 and Ir2 is less sure than the known error says.", "At La, As1 and As2, a coarser mesh of k-points may change the gradient by up to a quarter, or by 0.04 × 10²¹ V/m² where it is small."]}, "run_times": {"this_property": ["r²SCAN single point with electric field gradients (10 atoms, 2,250 k-points): 94 s on 4 vCPUs (Intel Xeon).", "r²SCAN single point with electric field gradients on a coarser k-mesh as a check (10 atoms, 968 k-points): 70 s on 4 vCPUs (Intel Xeon).", "r²SCAN single point (10 atoms, 486 k-points): 30 s on 4 vCPUs (AMD EPYC).", "Together these used 13 vCPU-minutes."]}}